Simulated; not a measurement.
{"material": "amorphous SiO₂/largely crystalline HfO₂ with an oxide layer of 50% Lu and 50% P", "family": "dipole layers between amorphous silica and largely crystalline hafnia", "design": {"dopant": "P", "codopant": "Lu", "share": 50}, "added_cations_1e14_per_cm2": {"Lu": 3.63, "P": 3.63}, "method": "Learned potentials made this structure. NEP89 quenched the two films, and PET-MAD relaxed them, and then, with every mass set to 25 u, melted the middle of the stack at 5000 K, held it at 3200 K for 4.5 ps, cooled it to 1400 K in 9 ps and then to 100 K, and relaxed it. r²SCAN at 500 eV (PAW, Γ point, dipole correction) then relaxed it for up to 12 steps, towards 0.12 eV/Å. Atoms tagged 0 stayed where the potentials put them, and those tagged 2 moved as one body. The undoped stacks' and crystalline oxides' values were calculated beforehand in the DFT code, with the same PAW files. A threshold shift is the vacuum step of a blank, which is the same stack with a layer of HfO₂, less this stack's. In trials with P alone, no chain of bonds joined the silica to the hafnia in 3 of 16 cells. The shift of such a cell is that of two separate faces with the oxide between them, and not of a bonded gate stack.", "check_against_measurements": "This method missed its check: for six elements, differences between mean shifts were 0.32 V off, where 0.25 was allowed and predicting no change gives 0.44. That supports a large change's direction, and not its size. The other quantities are unchecked. No measured shift was compared for Lu. No measured shift was compared for P.", "limits": "There is no silicon channel, gate metal or fixed charge, and the layer was put at the interface by hand. The potentials have no explicit long-range electrostatics. PET-MAD's energies favour large dipoles more than r²SCAN's do, so it probably exaggerates differences between layers. The slab's free faces can set its gap. The melt's height is fixed by an assumed volume for each oxide, which the added thickness mostly repeats.", "note": "This is one small glass. Its step scatters from glass to glass by 0.6 to 1.2 V, depending on the layer, so only the mean of many is a prediction. A state's shares are as the DFT code divides it among the atoms, and another division would give other shares.", "zero_of_the_shifts": "The blank only adds HfO₂ to HfO₂, which should shift nothing, yet its vacuum step lies 0.26 ± 0.05 V from that of the stack with no layer, for an unknown cause. So the zero of these shifts is unsure by about that much, and those from the blank were mostly more negative than the measured ones.", "threshold_shift_of_all_cells_V": {"mean": -0.295, "standard_error": 0.094, "cells": 126, "mean_from_the_stack_with_no_layer": -0.034}, "r2SCAN": {"vacuum_step_hafnia_less_silica_eV": 0.125, "slab_gap_eV": 3.752, "highest_filled_state_shares": {"Si": 0.0, "O": 0.94, "Hf": 0.05, "Lu": 0.01, "P": 0.0}, "lowest_empty_state_shares": {"Si": 0.23, "O": 0.66, "Hf": 0.02, "Lu": 0.09, "P": 0.0}, "threshold_shift_V": -1.498, "largest_force_left_eV_per_angstrom": 0.762, "dopants": {"Lu": {"effective_coordination_number": 5.25, "oxygen_bond_angstrom": 2.178, "share_of_its_oxygens_on_Si": 0.21, "share_of_its_oxygens_on_Hf": 0.37}, "P": {"effective_coordination_number": 3.92, "oxygen_bond_angstrom": 1.538, "share_of_its_oxygens_on_Si": 0.07, "share_of_its_oxygens_on_Hf": 0.33}}, "Si_O_Si_bridges": 46, "oxygens_on_one_Si": 4, "O_O_bonds": 0}, "structure_from_the_learned_potentials": {"cell_angstrom": [10.5, 10.5, 30.0], "elements": "Si Si Si O Si O Si O O O O Si Si Si Si O O Si O Si Si O O Si O Si O O Si O O Si O Si O Si Si O Si Si Si O O O O O O O O Si O O O O Si O O O O O O O O O O O O O O O O O O Hf Hf O O O O O O O O O Hf O O O O O O O O Hf O O O Hf O Hf O O Hf O Hf Hf Hf O O O Hf O O Hf Hf O O Hf O O Hf Hf O O O Hf Hf O O Hf Hf O Hf O O O O Hf Hf O O Hf O O O Lu O O O P O O O O O Lu P O Lu O P O Lu O P O O O", "tags": "101111000111011101011101101001101000010001110000010101001001000001010111211112112111222122212111221211221122222222112222112121111211212112121221111111111111111111111111", "positions_angstrom": [[3.707, 5.849, 11.253], [4.583, 10.281, 6.336], [5.561, 7.97, 11.22], [0.738, 9.345, 12.989], [9.896, 8.887, 12.238], [8.158, 3.911, 10.331], [7.96, 3.932, 8.722], [3.571, 0.845, 5.578], [2.392, 4.998, 7.84], [2.343, 9.503, 15.496], [5.847, 7.183, 9.809], [7.849, 6.884, 13.012], [2.43, 1.911, 6.095], [3.988, 0.33, 11.483], [4.148, 3.043, 10.61], [3.17, 0.629, 10.102], [4.439, 0.126, 7.939], [1.588, 4.08, 11.954], [9.932, 1.533, 7.594], [9.07, 4.949, 11.194], [9.253, 1.073, 11.624], [4.473, 7.042, 11.997], [4.771, 2.489, 9.116], [1.288, 0.392, 13.084], [4.758, 4.477, 11.154], [3.667, 1.329, 8.74], [3.295, 6.326, 9.783], [2.744, 3.464, 5.667], [8.448, 7.494, 6.893], [6.918, 7.821, 12.08], [2.896, 0.264, 12.642], [3.612, 7.319, 6.623], [2.361, 5.515, 12.032], [7.721, 10.218, 6.154], [0.664, 5.128, 5.974], [2.115, 6.365, 8.671], [6.062, 6.389, 8.361], [8.347, 2.196, 12.316], [2.249, 4.91, 6.215], [8.604, 1.15, 8.448], [9.87, 1.815, 5.99], [2.534, 3.252, 10.803], [10.214, 8.535, 10.664], [8.916, 6.321, 10.346], [9.361, 3.34, 5.653], [0.924, 1.578, 5.526], [7.606, 2.42, 8.263], [9.434, 7.773, 8.171], [8.337, 8.736, 5.852], [9.934, 7.346, 9.628], [4.711, 6.505, 7.501], [4.798, 1.866, 11.634], [7.852, 10.403, 7.767], [8.825, 10.101, 12.214], [9.651, 4.77, 6.396], [9.295, 4.494, 7.969], [0.742, 6.442, 9.43], [6.132, 10.405, 5.809], [3.072, 6.178, 5.567], [8.116, 5.3, 12.505], [4.128, 8.732, 6.037], [7.008, 7.414, 7.586], [8.808, 6.131, 6.062], [6.715, 4.896, 8.351], [2.352, 7.602, 7.632], [9.291, 7.592, 13.014], [8.712, 0.802, 5.411], [1.13, 1.08, 14.493], [2.51, 1.845, 7.722], [8.998, 0.983, 9.997], [4.994, 9.539, 11.279], [0.051, 4.383, 11.434], [8.666, 1.617, 24.516], [3.095, 6.761, 20.449], [8.476, 10.478, 20.494], [4.563, 6.663, 19.013], [4.943, 8.409, 17.162], [8.636, 3.367, 22.561], [2.351, 8.418, 17.662], [1.795, 3.285, 18.98], [0.982, 8.603, 24.589], [2.157, 6.133, 18.653], [7.31, 3.806, 18.59], [1.958, 5.053, 20.901], [4.79, 5.105, 23.046], [8.67, 8.609, 24.525], [8.633, 10.356, 22.569], [6.053, 1.834, 14.242], [5.91, 3.358, 22.749], [3.42, 1.609, 24.528], [8.639, 6.867, 22.56], [4.446, 1.655, 20.923], [0.666, 6.861, 22.76], [0.686, 5.013, 19.343], [0.178, 8.73, 16.777], [9.772, 5.124, 20.864], [3.422, 8.6, 24.516], [7.38, 6.858, 24.142], [4.421, 3.636, 18.553], [10.046, 5.113, 23.047], [9.784, 8.62, 20.873], [3.318, 4.347, 16.374], [7.375, 3.362, 24.142], [3.387, 6.838, 22.568], [8.561, 6.926, 20.377], [3.247, 3.258, 20.498], [10.046, 8.608, 23.058], [3.381, 10.362, 22.571], [3.382, 3.349, 22.562], [3.42, 5.096, 24.522], [10.047, 1.61, 23.054], [0.979, 1.611, 24.584], [0.977, 5.111, 24.58], [7.378, 10.36, 24.15], [5.63, 8.444, 19.041], [7.269, 5.083, 20.835], [0.658, 3.36, 22.763], [2.131, 10.356, 24.159], [6.231, 8.606, 24.573], [0.66, 10.358, 22.776], [8.34, 3.319, 20.441], [5.997, 5.142, 19.327], [6.225, 5.109, 24.571], [4.637, 10.249, 19.006], [8.667, 5.117, 24.512], [8.642, 3.443, 17.026], [3.274, 10.395, 20.445], [7.329, 8.929, 20.085], [9.845, 1.702, 20.958], [2.13, 6.852, 24.152], [0.547, 8.758, 18.92], [2.015, 8.511, 20.339], [4.79, 1.61, 23.051], [10.064, 6.868, 18.983], [6.228, 1.615, 24.575], [7.378, 1.593, 20.309], [4.524, 8.5, 20.88], [4.798, 8.604, 23.049], [0.669, 1.623, 19.393], [5.905, 10.359, 22.765], [7.674, 1.909, 16.17], [2.13, 3.356, 24.15], [5.912, 6.855, 22.751], [4.554, 4.955, 20.869], [7.911, 4.924, 15.918], [6.586, 3.145, 12.712], [6.101, 4.588, 14.182], [5.636, 5.876, 16.321], [1.668, 3.491, 13.394], [6.211, 1.703, 15.736], [3.243, 1.972, 16.871], [7.09, 6.784, 18.935], [1.868, 7.034, 15.686], [1.928, 0.137, 18.781], [10.438, 3.429, 16.349], [3.727, 10.195, 17.05], [4.068, 3.237, 17.093], [9.754, 3.295, 18.886], [1.613, 2.876, 15.331], [1.982, 1.575, 20.869], [6.638, 5.511, 15.267], [0.37, 1.189, 11.93], [3.613, 6.606, 16.986], [5.607, 0.462, 16.273], [1.581, 8.422, 16.241], [5.484, 2.992, 16.42], [7.169, 6.792, 14.49], [9.846, 10.472, 18.971]]}, "structure_after_r2SCAN": {"cell_angstrom": [10.5, 10.5, 30.0], "elements": "Si Si Si O Si O Si O O O O Si Si Si Si O O Si O Si Si O O Si O Si O O Si O O Si O Si O Si Si O Si Si Si O O O O O O O O Si O O O O Si O O O O O O O O O O O O O O O O O O Hf Hf O O O O O O O O O Hf O O O O O O O O Hf O O O Hf O Hf O O Hf O Hf Hf Hf O O O Hf O O Hf Hf O O Hf O O Hf Hf O O O Hf Hf O O Hf Hf O Hf O O O O Hf Hf O O Hf O O O Lu O O O P O O O O O Lu P O Lu O P O Lu O P O O O", "tags": "101111000111011101011101101001101000010001110000010101001001000001010111211112112111222122212111221211221122222222112222112121111211212112121221111111111111111111111111", "positions_angstrom": [[3.698, 5.811, 11.25], [4.583, 10.281, 6.336], [5.601, 7.88, 11.274], [0.809, 9.123, 12.908], [9.899, 8.744, 12.266], [8.148, 3.807, 10.33], [7.96, 3.932, 8.722], [3.571, 0.845, 5.578], [2.392, 4.998, 7.84], [2.464, 8.839, 15.066], [5.881, 7.141, 9.831], [7.89, 6.69, 13.09], [2.43, 1.911, 6.095], [4.064, 0.25, 11.463], [4.168, 3.024, 10.6], [3.233, 0.558, 10.09], [4.439, 0.126, 7.939], [1.61, 3.961, 11.904], [9.932, 1.533, 7.594], [9.113, 4.837, 11.161], [9.418, 0.938, 11.584], [4.448, 7.005, 12.003], [4.771, 2.489, 9.116], [1.366, 0.155, 13.03], [4.751, 4.474, 11.069], [3.667, 1.329, 8.74], [3.262, 6.356, 9.805], [2.744, 3.464, 5.667], [8.448, 7.494, 6.893], [6.909, 7.615, 12.189], [2.987, 0.129, 12.632], [3.612, 7.319, 6.623], [2.384, 5.388, 12.038], [7.721, 10.218, 6.154], [0.664, 5.128, 5.974], [2.115, 6.365, 8.671], [6.062, 6.389, 8.361], [8.66, 2.142, 12.29], [2.249, 4.91, 6.215], [8.604, 1.15, 8.448], [9.87, 1.815, 5.99], [2.556, 3.161, 10.746], [10.147, 8.401, 10.688], [8.902, 6.182, 10.273], [9.361, 3.34, 5.653], [0.924, 1.578, 5.526], [7.606, 2.42, 8.263], [9.434, 7.773, 8.171], [8.337, 8.736, 5.852], [9.902, 7.258, 9.611], [4.711, 6.505, 7.501], [4.836, 1.812, 11.588], [7.852, 10.403, 7.767], [8.902, 10.018, 12.226], [9.651, 4.77, 6.396], [9.295, 4.494, 7.969], [0.719, 6.386, 9.38], [6.132, 10.405, 5.809], [3.072, 6.178, 5.567], [8.233, 5.178, 12.488], [4.128, 8.732, 6.037], [7.008, 7.414, 7.586], [8.808, 6.131, 6.062], [6.715, 4.896, 8.351], [2.352, 7.602, 7.632], [9.279, 7.496, 13.102], [8.712, 0.802, 5.411], [1.065, 0.808, 14.447], [2.51, 1.845, 7.722], [9.022, 0.907, 9.979], [5.104, 9.477, 11.284], [0.105, 4.302, 11.345], [8.873, 0.648, 24.042], [3.261, 5.779, 19.981], [8.701, 9.53, 20.024], [4.748, 5.78, 18.58], [5.195, 7.554, 16.688], [8.842, 2.399, 22.087], [2.602, 7.569, 17.147], [2.007, 2.286, 18.424], [1.188, 7.634, 24.115], [2.346, 5.213, 18.097], [7.601, 3.011, 18.066], [2.143, 4.067, 20.308], [4.997, 4.136, 22.572], [8.876, 7.64, 24.051], [8.84, 9.387, 22.095], [6.395, 1.215, 13.784], [6.117, 2.39, 22.275], [3.627, 0.641, 24.054], [8.846, 5.898, 22.086], [4.649, 0.711, 20.449], [0.872, 5.893, 22.286], [0.862, 4.043, 18.669], [0.4, 7.754, 16.266], [9.983, 4.128, 20.287], [3.628, 7.631, 24.042], [7.586, 5.889, 23.668], [4.696, 2.686, 18.131], [10.253, 4.144, 22.573], [9.985, 7.639, 20.407], [3.722, 3.546, 15.965], [7.581, 2.394, 23.668], [3.594, 5.87, 22.094], [8.803, 5.941, 19.918], [3.429, 2.312, 20.022], [10.253, 7.639, 22.584], [3.587, 9.393, 22.097], [3.588, 2.381, 22.088], [3.626, 4.127, 24.048], [10.253, 0.642, 22.58], [1.186, 0.642, 24.11], [1.183, 4.142, 24.106], [7.584, 9.391, 23.676], [5.842, 7.553, 18.61], [7.452, 4.096, 20.374], [0.865, 2.392, 22.289], [2.338, 9.388, 23.685], [6.437, 7.637, 24.099], [0.866, 9.389, 22.302], [8.544, 2.344, 19.988], [6.198, 4.257, 18.864], [6.432, 4.14, 24.097], [4.875, 9.362, 18.535], [8.873, 4.148, 24.038], [8.916, 2.719, 16.637], [3.504, 9.464, 19.974], [7.512, 8.045, 19.629], [10.048, 0.716, 20.512], [2.336, 5.884, 23.678], [0.765, 7.771, 18.414], [2.219, 7.533, 19.826], [4.996, 0.641, 22.577], [10.259, 5.928, 18.479], [6.434, 0.647, 24.101], [7.59, 0.644, 19.772], [4.724, 7.595, 20.418], [5.004, 7.635, 22.575], [0.887, 0.637, 18.938], [6.112, 9.391, 22.291], [8.045, 1.149, 15.656], [2.337, 2.388, 23.676], [6.118, 5.886, 22.277], [4.743, 4.018, 20.398], [8.153, 4.139, 15.394], [6.782, 2.844, 12.521], [6.124, 4.231, 13.929], [5.983, 4.973, 16.322], [1.68, 3.245, 13.288], [6.574, 0.905, 15.261], [3.565, 1.147, 16.356], [7.3, 5.892, 18.548], [2.238, 6.292, 15.091], [2.198, -0.778, 18.303], [10.79, 3.366, 16.471], [4.014, 9.382, 16.57], [4.419, 2.361, 16.647], [9.91, 2.123, 18.412], [1.802, 2.595, 15.213], [2.181, 0.639, 20.421], [6.851, 4.892, 15.092], [0.541, 0.945, 11.801], [3.86, 5.803, 16.55], [5.948, -0.367, 15.687], [1.834, 7.62, 15.732], [5.848, 2.154, 16.015], [7.263, 6.337, 14.555], [10.098, 9.479, 18.514]]}, "run_times": ["melt and quench of 2 cells with the learned potential PET-MAD, 64 runs (168 atoms): 2,691 to 5,800 s each on 4 vCPUs (AMD EPYC, Intel Xeon).", "r²SCAN relaxation, 128 runs (168 atoms): 142 to 1,393 s each on 16 vCPUs (AMD EPYC, Intel Xeon).", "HSE06 single point, 4 runs (168 atoms): 432 to 876 s each on 16 vCPUs (AMD EPYC, Intel Xeon)."]}